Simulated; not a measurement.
{"formula": "BaMg3Ga", "space_group": "P2_1/m", "property": "plasma frequency and Fermi velocity", "method": {"name": "r²SCAN", "program": "The DFT code and BoltzTraP2 26.3.1", "known_error": "In our tests on 28 metals, its plasma frequencies missed the measured ones by 13% in the median and were mostly too high, most of all in the magnets Fe and FeSn, at 1.7 and 2.6 times the measured."}, "notes": ["BoltzTraP2 interpolated the bands from 1486 irreducible k-points. The sums over the Fermi surface are at 300 K, without spin–orbit coupling. The plasma frequency is Drude's, unscreened. All electrons are taken to have one mean free path λ, which isn't calculated. Correlations that make electrons heavier are left out."], "structure": {"cell": {"a": 7.881, "b": 4.654, "c": 7.986, "beta": 108.69}, "sites": [["Ba", "2e", 0.1937, 0.25, 0.1676], ["Mg", "2e", 0.0977, 0.25, 0.6336], ["Mg", "2e", 0.6463, 0.25, 0.109], ["Mg", "2e", 0.6559, 0.25, 0.4787], ["Ga", "2e", 0.4718, 0.25, 0.7364]], "relaxed_in": "r²SCAN", "starting_structure": "a calculated one from the Alexandria database"}, "values": {"plasma_frequency_eV": 3.05, "rms_fermi_velocity_1e5_m_per_s": 4.29, "resistivity_times_mean_free_path_1e-16_ohm_m2": 25.2, "lowest_plasma_frequency_eV": 2.01, "highest_plasma_frequency_eV": 3.77, "resistivity_times_mean_free_path_along_best_axis_1e-16_ohm_m2": 17.5, "resistivity_times_mean_free_path_along_worst_axis_1e-16_ohm_m2": 50.4}, "ground_state": {"method": "r²SCAN", "program": "dft", "energy_above_hull_meV_per_atom": 40, "magnetic_order": "none"}, "notes_on_the_results": {"notes": ["The plasma frequency is 3.77 eV along b, 3.12 at 7° from [101] and 2.01 at 6° from [10−1], with a root mean square of 3.05. On their own k-mesh, these sums have 0.54 states per eV and atom at the Fermi level.", "The resistivity times λ is 17.5 × 10⁻¹⁶ Ω m² along b, 23.7 at 9° from [101] and 50.4 at 8° from [10−1], with a harmonic mean of 25.2."]}, "run_times": {"this_property": ["r²SCAN single point with band energies, 7 runs (10 atoms, 168 k-points): from 11 s (bands at 78 k-points) to 38 s (bands at 1,486 k-points) on 16 vCPUs (AMD EPYC), summing to 2.3 min.", "BoltzTraP2, band interpolation and Boltzmann transport, 4 runs (10 atoms, 6 bands): from 4 s (78 irreducible k-points) to 15 s (1,486 irreducible k-points) on 4 vCPUs (AMD EPYC), summing to 28 s.", "Together these used 38 vCPU-minutes."]}}